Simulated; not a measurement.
{"formula": "Fe2Mo2O7(SeO3)2·H2O", "space_group": "C2/c", "property": "Bader charges", "method": {"name": "r²SCAN+U (U = 2.5 eV on Fe and 2.7 eV on Mo), with Bader's analysis of the density", "program": "our DFT code", "known_error": "In our tests on over 100 crystals, our DFT code's and VASP's mean charges of an element differed by 0.01 e in the median, and by about 0.3 e at most, in perchlorates, where our DFT code's match a calculation with all the electrons."}, "notes": ["Sites are numbered by element in the order of the structure's list, and are given only where an element's atoms differ by 0.05 e or more.", "A Bader charge is not an oxidation state: in a salt it's usually smaller, and in an alloy it also counts how the atoms share the space.", "Our own script averages the atoms' charges, and gives any maximum of the density on a bond between two like atoms of a non-metal or metalloid to those atoms.", "The remaining notes are on the crystal's structure and ground state.", "In our tests on oxides, the gap in r²SCAN with a U missed measured ones by 0.5 eV on average, and was about as often too wide as too narrow.", "r²SCAN+U can choose the wrong magnetic order, or give one to a crystal that really has none."], "values": {"mean_charges_e": {"Fe": 2.02, "Mo": 2.83, "H": 0.65, "Se": 2.13, "O": -1.09}, "charges_of_unlike_sites_e": {"O1": -1.26, "O2": -1.11, "O3": -0.84, "O4": -1.15, "O5": -1.17, "O6": -1.0, "O7": -1.15, "O8": -1.13}, "mean_basin_volumes_Å3": {"Fe": 7.7, "Mo": 9.4, "H": 1.9, "Se": 16.5, "O": 14.4}}, "structure": {"cell": {"a": 19.921, "b": 5.473, "c": 13.501, "beta": 132.24}, "sites": [["Fe", "8f", 0.2322, 0.1498, 0.3739], ["Mo", "8f", 0.1045, 0.1411, 0.9126], ["H", "8f", 0.0319, 0.2853, 0.2345], ["Se", "8f", 0.1234, 0.3511, 0.6738], ["O", "4e", 0, 0.1797, 0.25], ["O", "4e", 0, 0.7107, 0.25], ["O", "8f", 0.065, 0.0655, 0.987], ["O", "8f", 0.1322, 0.3903, 0.2517], ["O", "8f", 0.1417, 0.1283, 0.7817], ["O", "8f", 0.1688, 0.4024, 0.9978], ["O", "8f", 0.1891, 0.1083, 0.4769], ["O", "8f", 0.2252, 0.3282, 0.7187]], "relaxed_in": "r²SCAN+U (U = 2.5 eV on Fe and 2.7 eV on Mo)", "starting_structure": "a calculated one from the Materials Project"}, "ground_state": {"method": "r²SCAN+U", "program": "our DFT code", "energy_above_hull_meV_per_atom": 0, "magnetic_order": "antiferromagnetic"}, "run_times": {"this_property": ["Our DFT code, r²SCAN+U single point with Bader charges (88 atoms, 48 k-points, spin-polarised): 6.4 min on 32 vCPUs (AMD EPYC)."]}}